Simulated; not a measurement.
{"formula": "TmCuGe", "space_group": "P6_3/mmc", "property": "Seebeck coefficient against doping and temperature", "of": {"carriers": "electrons"}, "method": {"name": "Boltzmann equation at a constant relaxation time, on HSE06's bands without spin–orbit coupling, as our own script fitted them to its levels and r²SCAN's", "program": "Our DFT code and BoltzTraP2 26.3.1", "known_error": "In our tests on five undoped semimetals at 300 K, it had the wrong sign in two, and missed the measured coefficients by 8 to 79 μV/K, while it gave another, Fe₂VAl, a false gap of about 1 eV. In later tests with our DFT code on ScAs and WSi₂, whose bands overlap by over 1 eV, it had the right signs, and missed their small coefficients by up to 7 μV/K. Our only test on a doped crystal whose bands overlap by over 0.1 eV in r²SCAN was Cu₃SbSe₄, which is really a semiconductor, and there it missed measured coefficients by up to 370 μV/K. Those tests were with spin–orbit coupling."}, "notes": ["Each mass is that of one parabolic band with as many electrons and the same conductivity or Seebeck coefficient. Those are of the electrons alone, and count the undoped crystal's own among them.", "The values without an axis are for grains of all orientations side by side.", "While one sign of carrier conducts, the coefficient depends on how the relaxation time changes with energy, and not on its length. The second set of values has scattering in proportion to the density of states, which in doped crystals missed measurements by more, nearly always falling short, and sometimes had the wrong sign. Among undoped semimetals it had the measured sign in CoSi, NbP, NbAs, TaAs and ScAs, but on r²SCAN's bands not in Fe₂VAl.", "Doping only moves the Fermi level in the static crystal's bands, which is crude at 10²¹ per cm³. Phonon drag and polarons are left out, and whether the crystal can be so doped or so heated isn't calculated.", "The remaining notes are on the crystal's structure and ground state.", "A real form can lie above another if it is made at high pressure or temperature. DFT can also misrank two forms, as r²SCAN puts rutile above anatase, and hcp Co above bcc.", "Tm is calculated as trivalent, with its 4f electrons held in the core, so their moment and levels are left out. Its PAW file is pslibrary's, regenerated with an added f projector that was set by agreement with VASP."], "caution": "Some of these results are doubtful; see the notes after them.", "values": {"net_doping_per_cm3": [1e+18, 1e+19, 1e+20, 1e+21], "seebeck_coefficient_microvolt_per_K": {"300 K": [-11, -11, -11, -11], "600 K": [-21, -21, -21, -22], "900 K": [-28, -28, -29, -32]}, "seebeck_coefficient_with_scattering_by_density_of_states_microvolt_per_K": {"300 K": [12, 12, 13, 19], "600 K": [20, 20, 21, 28], "900 K": [25, 25, 26, 32]}, "seebeck_coefficient_by_axis_microvolt_per_K": {"a": {"300 K": [-13, -13, -13, -12], "600 K": [-25, -24, -24, -22], "900 K": [-32, -32, -32, -30]}, "c": {"300 K": [3, 3, 2, -6], "600 K": [2, 1, 0, -22], "900 K": [-8, -9, -12, -42]}}, "conductivity_over_relaxation_time_1e18_per_ohm_m_s": {"300 K": [190, 190, 190, 220], "600 K": [190, 190, 190, 220], "900 K": [190, 190, 190, 210]}, "conductivity_over_relaxation_time_by_axis_1e18_per_ohm_m_s": {"a": {"300 K": [240, 240, 250, 290], "600 K": [240, 240, 240, 280], "900 K": [240, 240, 240, 270]}, "c": {"300 K": [82, 82, 81, 83], "600 K": [85, 85, 85, 88], "900 K": [92, 92, 92, 98]}}, "undoped_seebeck_coefficient_microvolt_per_K": {"300 K": -11, "600 K": -21, "900 K": -28}, "undoped_seebeck_coefficient_with_scattering_by_density_of_states_microvolt_per_K": {"300 K": 12, "600 K": 20, "900 K": 25}, "undoped_seebeck_coefficient_by_axis_microvolt_per_K": {"a": {"300 K": -13, "600 K": -25, "900 K": -32}, "c": {"300 K": 3, "600 K": 2, "900 K": -8}}, "undoped_conductivity_over_relaxation_time_1e18_per_ohm_m_s": {"300 K": 190, "600 K": 190, "900 K": 190}, "undoped_conductivity_over_relaxation_time_by_axis_1e18_per_ohm_m_s": {"a": {"300 K": 240, "600 K": 240, "900 K": 240}, "c": {"300 K": 82, "600 K": 85, "900 K": 92}}, "undoped_carriers_of_each_sign_per_cm3": {"300 K": 9.4e+20, "600 K": 9.9e+20, "900 K": 1.1e+21}, "fermi_level_above_the_conduction_band_bottom_eV": {"300 K": [0.3, 0.3, 0.31, 0.4], "600 K": [0.29, 0.29, 0.3, 0.38], "900 K": [0.27, 0.27, 0.28, 0.37]}, "conductivity_mass_in_electron_masses": {"300 K": [0.29, 0.29, 0.3, 0.37], "600 K": [0.31, 0.31, 0.32, 0.39], "900 K": [0.35, 0.35, 0.35, 0.42]}, "seebeck_mass_in_electron_masses": {"300 K": [1.1, 1.1, 1.1, 1.2], "600 K": [1.1, 1.1, 1.1, 1.3], "900 K": [1.2, 1.2, 1.2, 1.4]}, "highest_power_factor_over_relaxation_time_1e10_W_per_m_K2_s": {"300 K": 2.7, "600 K": 11, "900 K": 22}, "doping_at_that_power_factor_per_cm3": {"300 K": 9e+20, "600 K": 1e+21, "900 K": 1e+21}, "seebeck_coefficient_at_that_power_factor_microvolt_per_K": {"300 K": -11, "600 K": -22, "900 K": -32}, "overlap_of_these_bands_eV": 1.61}, "structure": {"cell": {"a": 4.153, "c": 7.331}, "sites": [["Tm", "2a", 0, 0, 0], ["Cu", "2c", "1/3", "2/3", 0.25], ["Ge", "2d", "1/3", "2/3", 0.75]], "relaxed_in": "r²SCAN", "starting_structure": "a calculated one from the Materials Project"}, "ground_state": {"method": "r²SCAN", "program": "our DFT code", "energy_above_hull_meV_per_atom": 12, "magnetic_order_without_4f_moments": "none"}, "notes_on_the_results": {"notes": ["The bands are r²SCAN's, corrected by a fit to HSE06's own levels at 98 k-points. Near the edges the fit misses a point that is left out of it by about 21 meV, on average.", "The bands have an overlap of 1.61 eV, against an overlap of 1.44 eV in r²SCAN. A narrow gap or an overlap can change much with the method, and these results with it. The 4f electrons of Tm are held in the core. That leaves out their moments, which would scatter the carriers, and their levels, which may lie in the gap and trap them.", "Within 0.3 eV of their bottom, the conduction bands have minima at M (3 valleys). Valleys with a barrier of under 15 meV between them count as one.", "These bands leave out spin–orbit coupling, which our DFT code can't give with the PAW files that we made to hold 4f in the core. It would change the coefficient wherever it splits or moves a band's edge. In VASP's r²SCAN, the bands have an overlap of 1.40 eV with it, and an overlap of 1.41 eV without.", "BoltzTraP2 interpolated the bands from 714 k-points that symmetry leaves distinct, and misses further points in and around the overlap by about 8 meV.", "If the real crystal has a gap, even HSE06 may leave it too narrow or closed, since the structure was relaxed without one, which can move the bonds that set it.", "The undoped crystal's own electrons and holes change the coefficient by 10 μV/K or more up to 10²¹ per cm³ at 300 K, up to 10²¹ at 600 K and up to 10²¹ at 900 K, and the second set's often at heavier doping and lower temperature too. Those values hang on the overlap, and on giving electrons and holes the same relaxation time.", "The undoped values hang on the overlap, and the coefficient above all on the assumption that electrons and holes have the same relaxation time. At 300, 600 and 900 K the two sets disagree even in its sign, so the bands alone don't settle it.", "The highest power factor is sought among the dopings of 10¹⁷ to 10²¹ per cm³ that give the coefficient the carriers' own sign, and leave the Fermi level within 0.5 eV of the overlap. At 600 and 900 K it is still rising at one of those limits. At 300, 600 and 900 K its coefficient is under 100 μV/K in size, so the carriers' own conduction of heat would leave a poor thermoelectric.", "The remaining notes are on the crystal's structure and ground state.", "The crystal lies 12 meV per atom above another structure of this formula, one built by analogy with a form of ErCuGe, in space group P6_3mc."]}, "run_times": {"this_property": ["Our DFT code, r²SCAN single point with band energies, 7 runs (6 atoms, 600 k-points): from 10 s (bands at 10 k-points) to 22 s (bands at 247 k-points) on 4 vCPUs (AMD EPYC), summing to 98 s.", "Gaussian-process model of a hybrid's correction to the bands, 5 runs: 1 to 2 s each on 4 vCPUs (AMD EPYC), summing to 9 s.", "Our DFT code, HSE06 single point with band energies, 4 runs (6 atoms, 75 k-points, light settings): from 1.7 min (bands at 20 k-points) to 2.6 min (bands at 28 k-points) on 16 vCPUs (AMD EPYC), summing to 8.3 min.", "BoltzTraP2, band interpolation and Boltzmann transport (6 atoms, 11 bands, 714 irreducible k-points): 38 s on 4 vCPUs (AMD EPYC).", "BoltzTraP2, band interpolation and search for valleys (6 atoms, 11 bands, 714 irreducible k-points): 31 s on 4 vCPUs (AMD EPYC).", "Together these used 2.4 vCPU-hours."]}}